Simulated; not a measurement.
{"formula": "Zn4Si2O7(OH)2·H2O", "space_group": "Imm2", "property": "electronic permittivity and Born charges", "method": {"name": "HSE06 perturbation theory, with the ions held, on the structure from r²SCAN", "program": "dft", "known_error": "In our tests of HSE06 on 19 crystals without moments, the electronic permittivity was typically 2% from the measured one, and at worst 35% too low, but no tested crystal was molecular or hydrogen-bonded."}, "notes": ["The indices and the reflectance, at normal incidence, hold well below the gap and above the vibrations, and the polarisability is by Clausius and Mossotti's relation. A single permittivity is a mean over directions, and the single index and the reflectance follow from the mean electronic permittivity. The principal indices are listed lowest first, and the birefringence is their spread.", "Tensors have x along a and y in the plane of a and b, and a Born tensor is that of the atom at its site's listed position, with a row for each direction of the field. An element's sites are numbered in the structure's order.", "The structure's stability wasn't tested in HSE06.", "The remaining notes are on the crystal's structure and ground state.", "The gap in r²SCAN is typically 20 to 30% too narrow, by our tests."], "structure": {"cell": {"a": 8.423, "b": 10.719, "c": 5.089}, "sites": [["Zn", "8e", 0.2029, 0.1623, 0], ["H", "4c", 0.3778, 0, 0.1736], ["H", "4c", 0.411, 0, 0.6481], ["Si", "4d", 0, 0.1465, 0.507], ["O", "2a", 0, 0, 0.5937], ["O", "2b", 0, 0.5, 0.0269], ["O", "4c", 0.3042, 0, 0.0276], ["O", "4d", 0, 0.165, 0.191], ["O", "8e", 0.1599, 0.2061, 0.6343]], "relaxed_in": "r²SCAN", "starting_structure": "a measured one from the Crystallography Open Database"}, "values": {"electronic_permittivity": 2.56, "refractive_index": 1.6, "principal_refractive_indices": [1.587, 1.595, 1.614], "birefringence": 0.027, "reflectance_below_the_gap": 0.053, "electronic_polarisability_Å3_per_formula_unit": 18.7, "electronic_permittivity_tensor": [[2.54, 0, 0], [0, 2.52, 0], [0, 0, 2.61]], "born_charges_e": [{"site": "Zn", "mean": 2.07, "tensor": [[2.04, 0.16, 0.02], [0.07, 2.07, -0.02], [-0.02, 0, 2.09]]}, {"site": "H1", "mean": 0.41, "tensor": [[0.48, 0, 0.13], [0, 0.27, 0], [0.12, 0, 0.49]]}, {"site": "H2", "mean": 0.47, "tensor": [[0.5, 0, -0.13], [0, 0.39, 0], [-0.15, 0, 0.51]]}, {"site": "Si", "mean": 3.13, "tensor": [[3.07, 0, 0], [0, 3.17, 0.09], [0, 0.16, 3.15]]}, {"site": "O1", "mean": -1.84, "tensor": [[-1.11, 0, 0], [0, -3.16, 0], [0, 0, -1.26]]}, {"site": "O2", "mean": -0.96, "tensor": [[-1.07, 0, 0], [0, -0.8, 0], [0, 0, -1.02]]}, {"site": "O3", "mean": -1.37, "tensor": [[-1.25, 0, 0.04], [0, -1.75, 0], [-0.02, 0, -1.12]]}, {"site": "O4", "mean": -1.77, "tensor": [[-1.88, 0, 0], [0, -1.09, 0.09], [0, 0.03, -2.35]]}, {"site": "O5", "mean": -1.79, "tensor": [[-1.95, -0.58, -0.31], [-0.57, -1.57, 0.06], [-0.3, 0.08, -1.86]]}]}, "measured": ["Measured: refractive index 1.619 (hemimorphite, at 589 nm).", "Measured: refractive index 1.6 (hemimorphite).", "Measured: refractive index 1.62 (hemimorphite, at 589 nm, mean index).", "Measured: size of the birefringence 0.022 (hemimorphite, at 589 nm).", "Measured: size of the birefringence 0.022 (hemimorphite, at 589 nm, gamma minus alpha).", "Measured: size of the birefringence 0.022 (hemimorphite, single crystal, n_gamma minus n_alpha, natural mineral)."], "ground_state": {"method": "r²SCAN", "program": "dft", "energy_above_hull_meV_per_atom": 14, "magnetic_order": "none"}, "run_times": {"this_property": ["HSE06 single point (20 atoms, 16 k-points): 19 s on 16 vCPUs (Intel Xeon).", "HSE06 DFPT permittivity and Born charges with their ground state (20 atoms, 16 k-points, further k-points of its own for the field's response): 58 s on 16 vCPUs (Intel Xeon).", "Together these used 21 vCPU-minutes."]}}